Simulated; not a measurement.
{"formula": "La4Ru2Zn", "space_group": "R-3m", "property": "optical response and colour of a metal", "method": {"name": "r²SCAN", "program": "dft", "known_error": "In our tests on 21 metals, its reflectance near 633 nm missed the measured one by 4 percentage points in the median, but by 19 to 28 in copper, TiN and AuAl₂, and in an earlier test by 38 in VN."}, "notes": ["The spectrum is that of independent particles, without local fields or spin–orbit coupling. The free electrons' damping isn't calculated, but taken as 0.1 eV. The transitions between bands are smeared by 0.1 eV, and their lifetimes, which would smooth peaks and dips, are left out.", "A reflectance is a flat surface's at normal incidence, and the colour is that of its mirror reflection in daylight. They and ε are means over polarisations. The film is free-standing and has that mean ε, and the sunlight is AM1.5G. The sphere is far smaller than the wavelength, and a value for a range is a mean over photon energy. The dip is the lowest clear local minimum from 390 to 750 nm, and its place is only rough.", "r²SCAN misplaces the f levels of La, so the transitions from or to them are unreliable.", "The lowest plasmon is taken as the first energy at which ε₁ rises through zero with an ε₂ under 2, or under 5 if that zero is sharp. The strongest peak of energy loss can lie far higher. Over 8 eV ε₁ often grazes zero, so the plasmon can be many eV wide, and another zero could have counted. Its energy hasn't been tested against measurement."], "values": {"unscreened_plasma_energy_of_free_electrons_eV": 2.68, "least_unscreened_plasma_energy_over_polarisations_eV": 2.52, "polarisation_of_plasmon_and_onset": "along c", "lowest_plasmon_eV": 10.25, "interband_onset_eV": null, "reflectance_percent": {"450 nm": 53, "550 nm": 49, "633 nm": 49, "650 nm": 49}, "permittivity_at_633_nm": {"ε1": 4.7, "ε2": 19}, "dip_in_reflectance": {"wavelength_nm": 660, "reflectance_percent": 49}, "interband_ε2": {"0.5 eV": 53, "0.75 eV": 46, "1 eV": 37, "1.25 eV": 28, "1.5 eV": 20, "2 eV": 19, "3 eV": 17, "5 eV": 7.0}, "colour_CIELAB": {"L*": 76, "a*": 1, "b*": -3, "C*": 3}, "sunlight_absorbed_by_an_opaque_piece_percent": 44, "daylight_through_a_10_nm_film_percent": 24, "width_of_hyperbolic_range_eV": 0.0, "absorption_of_a_small_sphere_in_water_um2_per_um3": {"400 to 700 nm": 13, "700 to 1350 nm": 5.9}, "mean_interband_ε2_from_800_to_2500_nm": 36}, "structure": {"cell": {"a": 4.786, "c": 29.26}, "sites": [["La", "6c", 0, 0, 0.2061], ["La", "6c", 0, 0, 0.3853], ["Ru", "6c", 0, 0, 0.0883], ["Zn", "3a", 0, 0, 0]], "relaxed_in": "r²SCAN", "starting_structure": "a calculated one from the Alexandria database"}, "ground_state": {"method": "r²SCAN", "program": "dft", "energy_above_hull_meV_per_atom": 91, "magnetic_order": "none"}, "notes_on_the_results": {"notes": ["The free electrons' plasma energy is 2.68 eV (2.5 across c and 3.0 along c). The plasmon is given for light polarised along c, where the crystal conducts best. That polarisation's ε₁ first rises through zero at 1.62 eV, but with an ε₂ of 14 that is too damped to count as a plasmon. The lowest zero that is sharp, or has little loss, is the plasmon at 10.25 eV.", "For light polarised along c, the ε₂ of the transitions between bands is already over 1 at 0.3 eV, the lowest energy that is looked at, so no onset is given. A clear window, in which it stays under 1 just above the plasmon, is looked for only where the plasmon lies under 5 eV.", "The absorption of a small sphere of it in water has no strong, clear peak between 0.5 and 5 eV, but rises to 78 μm² per μm³ by 5 eV. The sphere's plasmon needs ε₁ near −3.5 and a small ε₂.", "From 0.43 eV to 1.61 eV, ε₁ is negative for one polarisation and positive for another, and that is the widest of several such stretches. But to count as hyperbolic it has to be larger in size than ε₂ in both, and no such range is 0.05 eV wide. Within that stretch it comes nearest at 0.67 eV, where ε is 16 + 46i across c and −23 + 68i along c."]}, "run_times": {"this_property": ["r²SCAN single point with independent-particle optics (7 atoms, 392 k-points, 158 bands, k·p interpolation between the k-points): 3.0 min on 4 vCPUs (Intel Xeon)."]}}